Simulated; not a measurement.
{"formula": "Hf3Zn5", "space_group": "Cmcm", "property": "orbital make-up of the electronic states", "method": {"name": "r²SCAN, with Löwdin's projections of the states", "program": "our DFT code", "known_error": "In our tests on 61 crystals, our DFT code and VASP agreed within 0.05 eV on a centre and 1 point on a share nine times in ten, but another choice of orbitals often changes a share by 10 to 60% of itself, and typically moves a centre by 0.1 eV, or by 0.3 for an early metal's d and 0.7 for a metal's p."}, "notes": ["Our DFT code projects the states on free atoms' orbitals, made orthogonal by Löwdin's method, and our own script averages over energy, so counts and shares are approximate.", "A shell's centre is the mean energy of the middle 80% of its filled states, over all its element's atoms, and its marks are the means around their 10% and 90% points. Its count includes its share of the bonds, so a formally empty shell has one too.", "In our tests against measurement (in arXiv:1505.05245 and arXiv:2007.11150), r²SCAN put the d states of Zn and Cd 1.6 to 3.2 eV too high.", "Energies are from the Fermi level, and states are counted down to −17 eV. A shell may have gaps between its marks, so its centre is a mean and needn't be a level. Weight in a distant band can pull a mark far out, and the centre too.", "Densities of states are of both spins, and are converged to about 5%, except beside narrow peaks and in dips. Those at the Fermi level are averaged over about 0.1 eV, so beside a steep edge they take in its tail.", "The rest of the states lies in shells that aren't named, such as most elements' outer s, or in no orbital, as between the atoms. Most metals' empty p shells aren't projected on, so their neighbours' counts and shares take in part of that weight.", "These states are calculated without spin–orbit coupling, which would split Hf 5d."], "structure": {"cell": {"a": 8.745, "b": 6.709, "c": 9.173}, "sites": [["Hf", "4c", 0, 0.1432, 0.25], ["Hf", "8e", 0.2989, 0, 0], ["Zn", "4c", 0, 0.5415, 0.25], ["Zn", "8f", 0, 0.1782, 0.5487], ["Zn", "8g", 0.211, 0.8004, 0.25]], "relaxed_in": "r²SCAN", "starting_structure": "a calculated one from the Alexandria database"}, "values": {"filled_shells": {"Hf 5d": {"electrons_per_atom": 3.6, "centre_eV": -1.82, "lower_mark_eV": -5.8, "upper_mark_eV": -0.3}, "Zn 3d": {"electrons_per_atom": 9.9, "centre_eV": -7.38, "lower_mark_eV": -7.9, "upper_mark_eV": -6.9}}, "states_at_the_fermi_level_per_eV_per_atom": 0.51, "mean_states_per_eV_per_atom_in_ranges_from_the_fermi_level": {"−1.5 to 0 eV": 0.7, "−0.3 to 0 eV": 0.6, "0 to 0.3 eV": 0.45, "0 to 1.5 eV": 0.47}, "shares_at_the_fermi_level_percent": {"Hf 5d": 78, "Zn 3d": 2, "the rest": 20}, "states_at_the_fermi_level_per_eV_per_atom_of_its_element": {"Hf 5d": 1.06, "Zn 3d": 0.019}}, "ground_state": {"method": "r²SCAN", "program": "our DFT code", "energy_above_hull_meV_per_atom": 37, "magnetic_order": "none"}, "notes_on_the_results": {"notes": ["Within 1.5 eV of the Fermi level the density of states, per eV and atom and averaged over about 0.1 eV, is highest (0.89) at −0.85 eV. It stays above half of that from −1.43 to +0.18 eV. Within 1.5 eV of the Fermi level it is lowest (0.34) at the upper end of that range."]}, "run_times": {"this_property": ["Our DFT code, r²SCAN single point with density of states (16 atoms, 196 k-points, 1,183-point k-mesh for the density of states): 46 s on 16 vCPUs (AMD EPYC)."]}}